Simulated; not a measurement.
{"step": "CH3CH2CH3* → CH3CH2CH2* + H*", "face": "CoSi₂(111)", "about": "Part of a network of reactions for the thermal atomic layer deposition of CoSi2 on itself. The slab was cut from the crystal at rev-vdW-DF2's lattice (a = 5.349 Å), and is 10.7 Å thick, with its lowest 50% of atoms held and Si outermost. In rev-vdW-DF2 it had the lowest surface energy of 18 endings of 9 low-index faces that aren't polar, each in its smallest cell, at chemical potentials midway between those of the film's equilibria with its two neighbouring solids. In rev-vdW-DF2's tests of this slab with Cl, CO and an adatom, a finer k-mesh than the energies' moved an energy of adsorption by up to 0.02 eV (1.6%), a wider cell (where the site was the same) by 0.01 eV (1.2%), and more held layers by 0.09 eV (7.5%), where the percentages are of those energies' mean size.", "method": "Plane-wave PAW DFT in our DFT code. rev-vdW-DF2 made the structures and vibrations, from starts that learned potentials proposed, and r²SCAN+rVV10, optB88-vdW and RPBE are single points on those structures. optB88-vdW is close kin to rev-vdW-DF2, so their agreement shows little, and RPBE has no dispersion, so it binds large fragments too weakly. A star marks what is adsorbed. Each fragment is alone in its cell on a clean face, where a film that grows is crowded and rough. Energies are electronic, with no zero-point energy unless they say so. The slab is Co36Si72, with its lowest 54 atoms held, in a cell of 1.12 nm² by 27.5 Å, with a dipole correction. Its k-mesh is 2×2 shifted for structures and 3×3 shifted for energies, which are extrapolated from a Gaussian smearing of 0.2 eV. Each energy had a search for lower electronic states. rev-vdW-DF2's also tested for a magnet, and the other methods have spin only where it found one. Wavenumbers are with the slab held still, so by the reduced mass the stretch of a bond to one of its atoms is too low, by up to about half where that atom is much the lighter. Reactants and products are each at their lowest found, and apart, from runs that aren't among those timed here. Free molecules and solids were relaxed in rev-vdW-DF2 too, in cells and meshes of their own, and each method has one cutoff for them and the slab. Atoms count as bonded within 1.22 times the sum of their covalent radii plus 0.1 Å, and hollows of different stacking aren't told apart.", "search": "The learned potential PET-MAD began 18 scans and 40 guesses with the bonds half made, and refined the lowest, which it also tried at 24 other places. Another learned potential climbed from 32 copies of the lowest tops. DFT tried 4 of the lowest paths, and a lower one may exist. Moves between sites and conformers are taken to be faster than the step. One calculator jumped between all these structures, which is the likely cause of any warning on its trajectory's energy.", "known_errors": ["Against 15 barriers of small molecules on Ru, Rh, Ir and NiAl, derived from measurements (three are those of functionals that match molecular beams, one of them RPBE), the mean absolute error was 0.41 eV (46% of the mean size) in rev-vdW-DF2, 0.50 (55%) in r²SCAN+rVV10, 0.35 (39%) in optB88-vdW and 0.16 (18%) in RPBE. On average rev-vdW-DF2 put the 7 from the gas 0.56 eV (77%) too low, the 5 splittings on the surface 0.29 eV (31%) too low and the 3 recombinations 0.28 eV (22%) too high. In rev-vdW-DF2, 29 differences between them of over 0.2 eV (0.87 on average) were 58% off, and 86% had the right sign. So rev-vdW-DF2 missed our pass mark (0.2 eV and 25%, with differences under 50% off and 85% right in sign). RPBE met it. Trends between faces are barely tested. No measured case had a halogen, a precursor or a large ligand, or was on Mo or a silicide.", "A random 162 steps were searched again on PET-MAD alone, about three times as hard and from another seed. In rev-vdW-DF2 its top was over 0.1 eV lower (about 14% of a typical barrier) in 24, and that much higher in 11. Only 10 of the lower ones were converged saddles that lead to the products, and those were at most 0.5 eV lower.", "As a test of the program alone, VASP made r²SCAN+rVV10 single points on the same structures for 1099 steps of smaller fragments without spin. Its barriers differed from our DFT code's by a mean 0.004 eV (0.6% of their mean size), and by at most 0.03."], "outcome": "The top is a saddle that was converged on DFT's forces, with a negative curvature along its mode. DFT relaxations from its two sides gave the structures before and after it. Those could stop at 0.05 eV/Å, so either may be a shelf and no true minimum.", "top_above_the_reactants_eV": {"rev-vdW-DF2": 1.26, "r²SCAN+rVV10": 1.13, "optB88-vdW": 1.39, "RPBE": 1.44, "range": "0.31 eV, 24% of their mean size (0.26 eV without RPBE)"}, "top_above_the_free_molecule_eV": {"rev-vdW-DF2": 0.97, "r²SCAN+rVV10": 0.83, "optB88-vdW": 1.02, "RPBE": 1.59, "range": "0.76 eV, 69% of their mean size (0.19 eV without RPBE)", "signs": "agree"}, "reaction_energy_eV": {"rev-vdW-DF2": -0.09, "r²SCAN+rVV10": -0.32, "optB88-vdW": -0.01, "RPBE": 0.13, "range": "0.45 eV, 327% of their mean size (0.31 eV without RPBE)", "signs": "differ, but only by RPBE's"}, "rates": {"about": "By transition-state theory, at kT/h over the highest in free energy of the top and the two sides, with no tunnelling, diffusion or count of equivalent paths. Where two fragments meet, a constant is per site, and is to be multiplied by both coverages. The adsorbate's atoms vibrate harmonically on a rigid slab, with imaginary modes and those under 50 cm⁻¹ raised to that, which understates the entropy of what is loosely bound.", "°C": [200, 300, 400], "forward": {"rev-vdW-DF2_zero_point_change_to_the_top_eV": -0.15, "rev-vdW-DF2_prefactor_over_the_top_at_300_°C_per_s": "6.7e+11", "log10_rate_constant_per_s": {"rev-vdW-DF2": [0.0, 2.1, 3.5], "r²SCAN+rVV10": [1.4, 3.2, 4.5], "optB88-vdW": [-1.4, 0.9, 2.6], "RPBE": [-2.0, 0.4, 2.2], "range": [3.4, 2.8, 2.3], "range_without_RPBE": [2.8, 2.3, 1.9]}}, "backward": {"rev-vdW-DF2_zero_point_change_to_the_top_eV": -0.04, "rev-vdW-DF2_prefactor_over_the_top_at_300_°C_per_s": "9.8e+12", "log10_rate_constant_per_s": {"rev-vdW-DF2": [-1.0, 1.5, 3.3], "r²SCAN+rVV10": [-2.1, 0.6, 2.5], "optB88-vdW": [-1.5, 1.1, 2.9], "RPBE": [-0.6, 1.8, 3.5], "range": [1.5, 1.2, 1.0], "range_without_RPBE": [1.1, 0.9, 0.8]}}, "from_the_gas": {"about": "Of an ideal gas that is trapped at every collision, and then either leaves or takes this step, on 15 sites a nm².", "collisions_per_site_and_s_at_10_Pa": [12000.0, 11000.0, 10000.0], "log10_chance_per_collision": {"rev-vdW-DF2": [-12.5, -10.8, -9.5], "r²SCAN+rVV10": [-11.0, -9.5, -8.5], "optB88-vdW": [-13.1, -11.2, -9.9], "RPBE": [-19.2, -16.3, -14.2], "range": [8.2, 6.8, 5.7], "range_without_RPBE": [2.1, 1.7, 1.4]}}}, "in_rev-vdW-DF2": {"apart": {"CH3CH2CH3*": "no bond to the slab", "CH3CH2CH2*": "C to 1 Si", "H*": "H to 1 Co and 1 Si"}, "along_the_path": {"before": {"eV_against_the_top_on_the_structures_mesh": -1.22, "parting_C8–H11_Å": 1.1, "bonded": "no bond to the slab"}, "top": {"eV_against_the_top_on_the_structures_mesh": 0.0, "parting_C8–H11_Å": 1.45, "bonded": "C to 1 Si; H to 1 Si"}, "after": {"eV_against_the_top_on_the_structures_mesh": -1.27, "parting_C8–H11_Å": 2.49, "bonded": "C to 1 Si; H to 1 Co"}}, "at_the_top": {"bonds_to_the_slab_Å": {"C8–Si(s)": [2.24], "H11–Si(s)": [1.68]}, "own_bonds_Å": {"C1–C5": 1.53, "C5–C8": 1.52}, "bader_charge_e": -0.27, "bader_charges_e": {"C1": 0.03, "C5": 0.06, "C8": -0.29}, "work_function_eV": {"clean": 5.15, "with_it": 4.52}, "largest_move_of_a_slab_atom_Å": 0.05, "wavenumbers_cm-1": "1210i 49 53 70 130 183 215 252 458 634 717 822 875 973 1019 1054 1102 1183 1275 1303 1361 1375 1427 1446 1452 1521 2920 2937 2942 2951 2995 3009 3012", "structure_Å": "C1 0.00 0.00 4.37; H2 0.88 -0.41 4.89; H3 -0.83 -0.71 4.50; H4 -0.28 0.94 4.87; C5 0.31 0.23 2.89; H6 0.59 -0.72 2.41; H7 1.18 0.90 2.79; C8 -0.88 0.83 2.16; H9 -1.78 0.21 2.29; H10 -1.13 1.86 2.44; H11 -0.14 1.24 0.99; Si(s) -1.27 0.51 -0.02"}}, "notes": ["In RPBE the reactant lies above the free molecule at this structure, so that method's rates here mean little.", "No barrier was sought between the gas and its adsorbed state."], "run_times": ["a search for a fragment's poses with the learned potential PET-MAD (119 atoms): 630 s on 16 vCPUs (AMD EPYC).", "a search for a step's saddles with the learned potential PET-MAD (119 atoms): 1,974 s on 16 vCPUs (AMD EPYC).", "rev-vdW-DF2 search for a saddle and its ends in our DFT code, with the learned potential PET-MAD choosing the steps, 2 runs (119 atoms): 696 to 1,439 s each on 16 vCPUs (AMD EPYC).", "rev-vdW-DF2 relaxation of a slab in our DFT code (108 atoms): 32 s on 16 vCPUs (AMD EPYC).", "rev-vdW-DF2 single point on a slab in our DFT code, with a search for lower electronic states, 3 runs (108 to 119 atoms): 19 to 464 s each on 16 vCPUs (AMD EPYC).", "r²SCAN+rVV10 single point on a slab in our DFT code, with a search for lower electronic states, 2 runs (108 to 119 atoms): 115 to 313 s each on 16 vCPUs (AMD EPYC).", "optB88-vdW single point on a slab in our DFT code, with a search for lower electronic states, 2 runs (108 to 119 atoms): 45 to 85 s each on 16 vCPUs (AMD EPYC).", "RPBE single point on a slab in our DFT code, with a search for lower electronic states, 2 runs (108 to 119 atoms): 34 to 67 s each on 16 vCPUs (AMD EPYC).", "searches for saddles and their ends with a learned potential, and not DFT (119 atoms): 17 s on one shared H100.", "rev-vdW-DF2 force constants of an adsorbate by finite differences in our DFT code, 2 runs (119 atoms): 768 to 823 s each on 16 vCPUs (AMD EPYC)."]}